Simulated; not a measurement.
{"formula": "La3Ru2Si4", "space_group": "C2/m", "property": "optical response and colour of a metal", "method": {"name": "r²SCAN", "program": "dft", "known_error": "In our tests on 21 metals, its reflectance near 633 nm missed the measured one by 4 percentage points in the median, but by 19 to 28 in copper, TiN and AuAl₂, and in an earlier test by 38 in VN."}, "notes": ["The spectrum is that of independent particles, without local fields or spin–orbit coupling. The free electrons' damping isn't calculated, but taken as 0.1 eV. The transitions between bands are smeared by 0.1 eV, and their lifetimes, which would smooth peaks and dips, are left out.", "A reflectance is a flat surface's at normal incidence, and the colour is that of its mirror reflection in daylight. They and ε are means over polarisations. The film is free-standing and has that mean ε, and the sunlight is AM1.5G. The sphere is far smaller than the wavelength, and a value for a range is a mean over photon energy.", "r²SCAN misplaces the f levels of La, so the transitions from or to them are unreliable.", "The lowest plasmon is taken as the first energy at which ε₁ rises through zero with an ε₂ under 2, or under 5 if that zero is sharp. The strongest peak of energy loss can lie far higher. Over 8 eV ε₁ often grazes zero, so the plasmon can be many eV wide, and another zero could have counted. Its energy hasn't been tested against measurement."], "values": {"unscreened_plasma_energy_of_free_electrons_eV": 2.69, "least_unscreened_plasma_energy_over_polarisations_eV": 2.04, "polarisation_of_plasmon_and_onset": "in the direction in which the crystal conducts best", "lowest_plasmon_eV": 14.73, "interband_onset_eV": null, "reflectance_percent": {"450 nm": 44, "550 nm": 44, "633 nm": 46, "650 nm": 47}, "permittivity_at_633_nm": {"ε1": 2.5, "ε2": 15}, "interband_ε2": {"0.5 eV": 55, "0.75 eV": 38, "1 eV": 29, "1.25 eV": 21, "1.5 eV": 20, "2 eV": 15, "3 eV": 13, "5 eV": 9.1}, "colour_CIELAB": {"L*": 73, "a*": 1, "b*": 1, "C*": 2}, "sunlight_absorbed_by_an_opaque_piece_percent": 49, "daylight_through_a_10_nm_film_percent": 31, "width_of_hyperbolic_range_eV": 0.0, "absorption_of_a_small_sphere_in_water_um2_per_um3": {"400 to 700 nm": 15, "700 to 1350 nm": 6.2}, "mean_interband_ε2_from_800_to_2500_nm": 31}, "structure": {"cell": {"a": 11.601, "b": 4.202, "c": 8.317, "beta": 108.47}, "sites": [["La", "2a", 0, 0, 0], ["La", "4i", 0.3947, 0, 0.3108], ["Ru", "4i", 0.3012, 0, 0.6432], ["Si", "4i", 0.1217, 0, 0.3982], ["Si", "4i", 0.2768, 0, 0.9215]], "relaxed_in": "r²SCAN", "starting_structure": "a calculated one from the Alexandria database"}, "ground_state": {"method": "r²SCAN", "program": "dft", "energy_above_hull_meV_per_atom": 83, "magnetic_order": "none"}, "notes_on_the_results": {"notes": ["The free electrons' plasma energy is 2.69 eV (3.1 along b, 2.8 at 20° from a and 2.0 at 39° from c). The plasmon is given for light polarised in the direction in which the crystal conducts best. That polarisation's ε₁ first rises through zero at 1.78 eV, but with an ε₂ of 16 that is too damped to count as a plasmon. The lowest zero that is sharp, or has little loss, is the plasmon at 14.73 eV.", "For light polarised in the direction in which the crystal conducts best, the ε₂ of the transitions between bands is already over 1 at 0.3 eV, the lowest energy that is looked at, so no onset is given. A clear window, in which it stays under 1 just above the plasmon, is looked for only where the plasmon lies under 5 eV.", "At 633 nm, by axis, ε is −1.0 + 18i at 14° from c, 2.1 + 15i along b and 6.3 + 13i at 32° from a. Depending on the polarisation, the reflectance runs from 41 to 52%, a contrast of 12 points by the unrounded values.", "The absorption of a small sphere of it in water has no strong, clear peak between 0.5 and 5 eV, but rises to 53 μm² per μm³ by 5 eV. The sphere's plasmon needs ε₁ near −3.5 and a small ε₂.", "From 0.3 eV, the lowest energy that is looked at, to 2.22 eV, ε₁ is negative for one polarisation and positive for another, and that is the widest of several such stretches. But to count as hyperbolic it has to be larger in size than ε₂ in both, and no such range is 0.05 eV wide. Within that stretch it comes nearest at 0.42 eV, where ε is −32 + 84i along b and 22 + 59i perpendicular to the ab plane."]}, "run_times": {"this_property": ["r²SCAN single point with independent-particle optics (9 atoms, 384 k-points, 143 bands, k·p interpolation between the k-points): 51 s on 16 vCPUs (AMD EPYC)."]}}